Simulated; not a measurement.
{"formula": "In4As3P", "space_group": "P-43m", "property": "core-level shift in X-ray photoemission", "of": {"line": "As 3d", "reference": "arsenic, in space group 166"}, "method": {"name": "r²SCAN without spin–orbit coupling, with a core electron taken out of one atom in a supercell of 32 atoms, and the valence electrons relaxed (ΔSCF). Our own script subtracts the reference crystal's result", "program": "VASP 6.6.1, with our DFT code and pydefect 0.10.1 for a charged supercell's images", "known_error": "In our tests on 31 lines of mostly covalent crystals with a gap and no oxygen or halogen, it missed the measured shifts by 0.3 eV on average, usually too high, and by about 0.9 in diamond, AlN and ZnS, while in ionic oxides most shifts were about 1 eV too high."}, "notes": ["The hole leaves the supercell charged. The screening part includes a correction of +0.18 eV for its periodic images, with the electrons' permittivity of 12.1 that our DFT code gives in r²SCAN.", "Counted from the valence band's top, as the known error's measurements of such crystals are too, a shift tells as much of that top as of the atom's charge. Counted from the Fermi level, as most spectra are, the line would lie higher by up to that top's real distance from the conduction band. The top is r²SCAN's, whose error differs between kinds of state, so a small shift between two crystals with unlike tops may be the functional's.", "A positive shift is a higher binding energy than the reference's. The initial-state part is from the level's depth in the ground state, and the screening part is positive where the hole is screened less well than in the reference. Satellites, vibrations and surfaces are left out.", "The level's depth is from the crystal's own cell, and the screening part from two runs of the supercell with the same settings, with the hole and without. There the hole's atom is a species of its own, and the others may have softer PAW files.", "The reference was calculated at its measured structure."], "caution": "Some of these results are doubtful; see the notes after them.", "values": {"binding_energy_from_the_valence_band_top_eV": 40.11, "binding_energy_shift_eV": -1.59, "initial_state_part_eV": -1.77, "screening_part_eV": 0.18, "counted_from": "the valence band's top", "reference_counted_from": "the Fermi level"}, "structure": {"cell": {"a": 6.032}, "sites": [["In", "4e", 0.246, 0.246, 0.246], ["As", "3c", 0, 0.5, 0.5], ["P", "1a", 0, 0, 0]], "relaxed_in": "r²SCAN+rVV10", "starting_structure": "an ordered model of a disordered alloy, made by putting other elements into a structure from the Materials Project or the Crystallography Open Database and relaxing it with the learned potential PET-OMat"}, "ground_state": {"method": "r²SCAN+rVV10", "program": "our DFT code", "energy_above_hull_meV_per_atom": 3, "magnetic_order": "none"}, "notes_on_the_results": {"notes": ["In the supercell of the reference, arsenic, the hole raises the Fermi level by 0.2 eV, so these energies may all be too low by up to that much.", "The remaining notes are on the crystal's structure and ground state.", "In r²SCAN+rVV10, a gap as narrow as this crystal's is often half the real one, or less."]}, "run_times": {"this_property": ["Our DFT code, r²SCAN DFPT permittivity and Born charges with their ground state (8 atoms, 128 k-points, 686-point k-mesh for the density and further k-points of its own for the field's response): 25 s on 16 vCPUs (AMD EPYC).", "pydefect, image-charge correction: 1 s on 4 vCPUs (AMD EPYC).", "Its runs, timed or not, include those on its reference."]}}